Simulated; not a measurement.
{"what": "The passage of one In atom through monolayer 1T-ZrS₂ with no defect.", "series": ["Metals through monolayer 1T-ZrS₂ with no defect (the metal changes)", "In through openings in monolayer 1T-ZrS₂ (the opening changes)", "In through sheets with no defect (the sheet changes)"], "method": "Plane-wave PAW DFT in our DFT code, with a smooth cutoff about 360 eV, Gaussian smearing of 0.01 eV, a dipole correction and a search for lower electronic states at each minimum and top. Structures, and every value that names no other method, are from r²SCAN+rVV10 on Γ alone, at its own lattice constant. The values of HSE06+rVV10, rev-vdW-DF2, RPBE are single points at those structures, and not their own minima or saddles. HSE06's rVV10 has our DFT code's own fitted damping. RPBE has no dispersion. Each value under energies includes the change that r²SCAN+rVV10 gave on a Γ-centred 3×3 k-mesh. The periodic cell is neutral, with one guest, and the sheet free-standing, with no substrate, metal film or field. Energies are static, with no zero-point or thermal terms, and with collinear spin and no spin–orbit coupling.", "search": "The learned potential PET-MAD-S 1.6 proposed the structures: it dropped the atom on up to ten spots of each face (or of one, where they're alike) and put it at 16 random places in the sheet, all within 2.4 Å of the cell's middle, and relaxed 14 ways through, of which 1 had its minima relaxed in DFT. The minima and tops given here were then relaxed in r²SCAN+rVV10, with every atom free and the cell fixed, the tops by a climbing elastic band. The atom was also dropped on any of the usual sites that those lacked in r²SCAN+rVV10 itself. The path is the lowest over all those hops, which may be joined through copies by symmetry. Hops that looked far lower than the highest weren't climbed. No path was tried on which the atom stays behind in place of one of the sheet's, so a lower route may exist. The landings and the path were chosen on the coarser k-mesh. In choosing the deepest minimum, one more within 0.15 eV of the lowest was also compared on the finer one.", "lab_check": "The barriers are unchecked, as we found no measured one for a metal's passage through a known opening. Against related measurements, mostly on supported sheets or bulk crystals, r²SCAN+rVV10 missed two of our marks. Taking a top under the free atom's energy plus 0.3 eV as passable, it gave 4 of 5 reported outcomes (3 of them inferred with DFT's help), but not the only one that was blocked, Au at bilayer silica. For K on graphene it gave a binding 46% (0.46 eV) stronger, and a height just over 7% lower, than those on graphite, against marks of 25% and 7%. It met our marks on 6 bond lengths in graphene's holes (1.2% off on average; 4 are EXAFS fits of N-doped carbon powders) and on adatoms' sites and magnetism (5 of 6 right, but not Co's site).", "known_errors": "The search can miss a lower path or minimum. A second one, with other random starts and twice the effort, moved 5 of 58 random cases' barriers by over 0.1 eV: one down by 0.4 eV (53%), and four up by 8 to 14%. Another learned potential led DFT to a barrier over 0.1 eV lower in 2 of 27 (by 4 to 5%), and to such a deeper minimum in 1 of 28 (by 7% of its binding). Cells about twice as large moved 10 barriers by 0.05 eV on average (1.5% of their mean, but 45% of the smallest), and their binding energies by up to 7%, though the cases that depend most on the k-mesh weren't among them. In 4 cases VASP, on the same structures, differed by up to 0.02 eV in the barrier (at most 8%) and up to 0.13 eV in the binding energy (29% of that one).", "definitions": "A minimum counts if the guest has pulled none of the sheet's atoms from its place, or else only where no other was found. A landing is the lowest such one that an atom dropped from that side relaxed into, which can lie within the sheet, or at which the proposed paths stopped at over 1.9 Å from the middle on that side, if the way from there has the same top. A barrier is the path's top over that landing, so it leaves out the energy to get away again afterwards. The binding energy is the free atom's and the empty sheet's, less that of the deepest minimum that counts, which needn't lie on the path. A height is over the sheet's middle plane, as that lies about the atom. The solid metal is tetragonal In.", "doubts": ["Some of these results are doubtful; see the notes after them."], "empty_sheet": {"cell": "Zr16S32", "unstrained_lattice_constant_A": 3.678, "faces_are_alike": true, "widest_straight_channel_radius_to_the_nuclei_A": 1.21, "cell_moment_muB": {"r²SCAN+rVV10": 0.0, "HSE06+rVV10": 0.0, "rev-vdW-DF2": 0.0, "RPBE": 0.0}, "highest_filled_and_lowest_empty_level_from_the_upper_vacuum_eV": {"r²SCAN+rVV10": [-6.78, -5.27], "HSE06+rVV10": [-7.12, -5.12]}}, "free_atom_moment_muB": {"r²SCAN+rVV10": 1.0, "HSE06+rVV10": 1.0, "rev-vdW-DF2": 1.0, "RPBE": 1.0}, "energies": {"barrier_from_above_eV": {"r²SCAN+rVV10": 5.21, "HSE06+rVV10": 5.19, "rev-vdW-DF2": 4.93, "RPBE": 4.77}, "binding_energy_eV": {"r²SCAN+rVV10": 2.48, "HSE06+rVV10": 2.42, "rev-vdW-DF2": 2.49, "RPBE": 1.99}, "top_over_the_free_atom_eV": {"r²SCAN+rVV10": 2.73, "HSE06+rVV10": 2.77, "rev-vdW-DF2": 2.44, "RPBE": 2.78}, "deepest_minimum_over_the_solid_metal_eV": {"r²SCAN+rVV10": 0.17}, "top_over_the_solid_metal_eV": {"r²SCAN+rVV10": 5.37}}, "agreement": {"barrier_from_above": "The 4 functionals span 0.44 eV (8% of r²SCAN+rVV10's value), and agree on the sign.", "binding_energy": "The 4 functionals span 0.50 eV (20% of r²SCAN+rVV10's value), and agree on the sign.", "top_over_the_free_atom": "The 4 functionals span 0.34 eV (12% of r²SCAN+rVV10's value), and agree on the sign."}, "rates": {"about": "log₁₀ of the passages a second of an atom at the upper landing, by Arrhenius's law with an assumed, and not calculated, attempt frequency of 10¹³ per second. It leaves out getting away on the far side, and the atom's leaving by easier ways.", "at_100_C": {"r²SCAN+rVV10": -57.4, "HSE06+rVV10": -57.1, "rev-vdW-DF2": -53.6, "RPBE": -51.4, "spread_in_decades": 5.9}, "at_400_C": {"r²SCAN+rVV10": -26.0, "HSE06+rVV10": -25.9, "rev-vdW-DF2": -23.9, "RPBE": -22.7, "spread_in_decades": 3.3}}, "landing_from_above": {"height_A": 3.45, "nearest_neighbours_A": {"S": [2.85, 2.86, 2.88]}, "guest_hirshfeld_moment_muB": 0.0, "guest_bader_charge_e": 0.75, "largest_move_of_a_sheet_atom_A": 0.12, "cell_moment_muB": {"r²SCAN+rVV10": 1.0, "HSE06+rVV10": 1.0, "rev-vdW-DF2": 1.0, "RPBE": 1.0}, "about_the_moments": "On the finer k-mesh r²SCAN+rVV10 gives the cell 0.36 μB, so these moments, and the splitting of any levels, come partly from the coarser one.", "highest_filled_and_lowest_empty_level_from_the_upper_vacuum_eV": {"r²SCAN+rVV10": [-4.92, -4.84], "HSE06+rVV10": [-4.91, -4.66]}}, "top_of_the_path": {"height_A": -0.65, "nearest_neighbours_A": {"S": [2.54], "Zr": [2.72, 2.86, 3.27]}, "guest_hirshfeld_moment_muB": 0.18, "guest_bader_charge_e": 0.53, "sheet_bonds_opened": ["S–Zr from 2.57 to 4.88 Å", "S–Zr from 2.57 to 4.82 Å", "S–Zr from 2.57 to 4.41 Å"], "largest_move_of_a_sheet_atom_A": 1.65, "cell_moment_muB": {"r²SCAN+rVV10": 1.0, "HSE06+rVV10": 1.0, "rev-vdW-DF2": 1.0, "RPBE": 1.0}, "highest_filled_and_lowest_empty_level_from_the_upper_vacuum_eV": {"r²SCAN+rVV10": [-5.53, -5.09], "HSE06+rVV10": [-5.69, -4.95]}, "energy_of_bending_the_sheet_alone_eV": 3.89}, "path": {"about": "From above to below, in r²SCAN+rVV10, without the finer mesh. Energies count from the landing from above, and the images' include the smearing's entropy.", "steps": [{"minimum_eV": 0.0, "height_A": 3.45, "nearest_neighbours_A": {"S": [2.85, 2.86, 2.88]}}, {"hop": "climbed", "top_eV": 4.78, "images_height_A": [3.45, 3.58, 2.54, 1.77, -0.65, -1.62, -3.05, -3.59, -3.45], "images_eV": [0.0, 0.06, 2.52, 3.75, 4.78, 3.62, 1.73, 0.02, 0.0], "images_cell_moment_muB": [1.0, 1.0, 1.0, 1.0, 1.0, 1.0, 1.0, 1.0, 1.0]}, {"minimum_eV": 0.0, "height_A": -3.45, "nearest_neighbours_A": {"S": [2.85, 2.86, 2.88]}}]}, "structures": {"about": "Cartesian positions in Å, from r²SCAN+rVV10, of the guest and of 24 of the sheet's atoms about its way.", "cell": [[14.714, 0.0, 0.0], [-7.357, 12.742, 0.0], [0.0, 0.0, 17.0]], "empty": ["Zr -0.92 1.59 0.00", "S 0.92 0.53 1.44", "S -0.92 -0.53 -1.44", "S -0.92 3.72 1.44", "S -2.76 2.65 -1.44", "Zr 2.76 -4.78 0.00", "Zr 0.92 -1.59 0.00", "S 2.76 -2.65 1.44", "S 0.92 -3.72 -1.44", "Zr 2.76 1.59 0.00", "S 4.60 0.53 1.44", "S 2.76 -0.53 -1.44", "Zr 0.92 4.78 0.00", "S 2.76 3.72 1.44", "S 0.92 2.65 -1.44", "Zr 4.60 -1.59 0.00", "S 4.60 2.65 -1.44", "Zr -4.60 1.59 0.00", "S -2.76 0.53 1.44", "S -4.60 -0.53 -1.44", "Zr -0.92 -4.78 0.00", "Zr -2.76 -1.59 0.00", "S -0.92 -2.65 1.44", "S -2.76 -3.72 -1.44"], "landing_from_above": ["In -0.93 -0.53 3.38", "Zr -0.92 1.62 -0.11", "S 0.89 0.51 1.42", "S -0.91 -0.53 -1.50", "S -0.92 3.68 1.42", "S -2.78 2.67 -1.46", "Zr 2.77 -4.78 0.01", "Zr 0.94 -1.61 -0.11", "S 2.72 -2.64 1.42", "S 0.92 -3.75 -1.46", "Zr 2.79 1.61 -0.01", "S 4.57 0.52 1.48", "S 2.78 -0.51 -1.47", "Zr 0.92 4.79 0.01", "S 2.74 3.70 1.47", "S 0.95 2.66 -1.48", "Zr 4.60 -1.59 0.01", "S 4.62 2.67 -1.40", "Zr -4.64 1.61 -0.01", "S -2.73 0.51 1.42", "S -4.62 -0.51 -1.47", "Zr -0.92 -4.82 -0.01", "Zr -2.78 -1.60 -0.12", "S -0.92 -2.62 1.42", "S -2.75 -3.75 -1.47"], "top_of_the_path": ["In 0.47 0.23 -0.51", "Zr -1.38 1.95 -1.55", "S 1.21 0.37 2.29", "S -1.42 -0.40 -2.47", "S -0.94 3.41 0.62", "S -3.46 3.08 -2.05", "Zr 2.82 -4.84 0.31", "Zr 1.25 -1.88 1.26", "S 3.18 -3.06 2.20", "S 1.09 -3.42 -0.85", "Zr 3.09 1.41 1.04", "S 5.02 0.46 2.13", "S 2.87 -0.60 -0.54", "Zr 0.84 4.71 -0.62", "S 2.47 3.83 1.33", "S 0.72 2.93 -2.35", "Zr 4.81 -1.76 0.66", "S 4.43 2.37 -0.97", "Zr -4.66 1.64 -0.26", "S -2.52 0.69 0.62", "S -4.83 -0.49 -1.72", "Zr -0.92 -4.70 0.10", "Zr -2.78 -1.47 -0.63", "S -1.18 -2.47 1.38", "S -2.60 -3.85 -1.61"]}, "notes_on_the_results": {"doubts": ["The finer k-mesh moved r²SCAN+rVV10's barrier from 4.79 to 5.21 eV, so it probably depends on the cell's size too. On that mesh the guest leaves a band partly filled, which at this coverage costs an energy that a lone atom wouldn't pay."]}, "run_times": ["relaxation with r²SCAN+rVV10 in our DFT code (3 atoms): 7 s on 8 vCPUs (AMD EPYC).", "starting structures, relaxed by the learned potential PET-MAD-S 1.6 (48 atoms): 31 s on 4 vCPUs (AMD EPYC).", "r²SCAN+rVV10 relaxations in our DFT code, with searches for lower electronic states, 6 runs (48 to 49 atoms): 28 to 134 s each on 16 vCPUs (AMD EPYC, Intel Xeon).", "a search for resting places and paths, by the learned potential PET-MAD-S 1.6 (49 atoms): 352 s on 8 vCPUs (Intel Xeon).", "r²SCAN+rVV10 climbing elastic band in our DFT code, with a search for lower electronic states at its top (49 atoms): 760 s on 16 vCPUs (AMD EPYC).", "single points in our DFT code, with searches for lower electronic states, by r²SCAN+rVV10, rev-vdW-DF2, RPBE, 5 runs (1 to 49 atoms): 172 to 406 s each on 16 vCPUs (AMD EPYC, Intel Xeon, Intel Xeon 6975P-C).", "HSE06+rVV10 single point in our DFT code, started from r²SCAN+rVV10's, with searches for lower electronic states, 2 runs (49 atoms): 19 to 31 s each on one H100.", "single points in our DFT code, with searches for lower electronic states, by r²SCAN+rVV10 (48 atoms): 40 s on 16 vCPUs (AMD EPYC 9755).", "HSE06+rVV10 single point in our DFT code, started from r²SCAN+rVV10's, with searches for lower electronic states, 2 runs (1 to 48 atoms): 17 to 35 s each on one H200.", "r²SCAN+rVV10 relaxation of the solid metal in our DFT code (1 atoms): 25 s on 8 vCPUs (AMD EPYC)."]}